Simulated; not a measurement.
{"material": "amorphous Si₅₉Al₃₅B₆ oxynitride with 34% N", "family": "silicate glasses and oxynitrides", "design": {"base": "Si", "second": "B", "second_percent": 6, "third": "Al", "third_percent": 35, "fourth": null, "fourth_percent": 0, "nitrogen": 34}, "nominal_atomic_percent": {"Al": 13.81, "B": 2.37, "N": 20.58, "O": 39.96, "Si": 23.28}, "method": "One cell of this glass, which learned potentials quenched from the melt and DFT then relaxed. One cell's values scatter about the glass's. Springs kept the hot anions from pairing. So fast a quench leaves more disorder than a real glass has, and the composition may really crystallise or unmix. VASP then calculated the cells in r²SCAN+rVV10 at one k-point, without spin. A cell counts as relaxed if no force is over 0.15 eV/Å. A learned potential proposes how the ions follow a strain or a field, and directions in which it slides are pinned. That can leave one cell's modulus a fifth too high. The moduli are Voigt's averages, an upper bound. Neighbours are counted within 1.32 times the cation's usual distance to its three nearest anions, and their means are over the cations. The mean bond length averages each kind of bond's median. The formation energy is from the elements' crystals and molecules, whose runs had their own cutoff and k-meshes, with no correction. The electrons' responses are plain r²SCAN's. The spectrum is of independent electrons on a finer mesh, with the empty bands raised by HSE06's shift. Tauc's line is fitted where α is 30,000 to 200,000 per cm, and no gap is given where it ends well below the cells' lowest transitions. The index is at 633 nm, from ε∞ in a finite field, with that spectrum's dispersion.", "check_against_measurements": {"summary": "Against measurements on dense films and bulk glasses of oxides and oxynitrides, this method's mean error, and its root-mean-square error in a change, were: density 1% low and 5% (45 cases); Young's modulus 18% low and 21% (29 cases); index 1% high and 3% (34 cases); dielectric constant κ 3% low and 37% (76 cases); Tauc gap 13% low and 23% (31 cases, and 1 with no value). Over amorphous materials of all sorts, they were 1% high and 2% for 50 bond lengths, and 1% high and 13% for 53 coordination numbers. No formation energy or thermal conductivity was compared.", "properties": {"density": {"bar": "met", "least_change_taken_as_resolved": "12%"}, "Young's modulus": {"bar": "missed, with an error in a change of 21% (23% among films), against a bar of 11% and 64% for predicting no change", "least_change_taken_as_resolved": "26%"}, "refractive index": {"bar": "missed, with an error in a change of 4.1% among films, against a bar of 3.5% and 19% for predicting no change", "least_change_taken_as_resolved": "7%"}, "dielectric constant κ": {"bar": "missed, with an error in a change of 37% (45% among films), against a bar of 15% and 90% for predicting no change", "least_change_taken_as_resolved": "45%"}, "Tauc gap": {"bar": "missed, with an error in a change of 23%, against a bar of 9% and 39% for predicting no change", "least_change_taken_as_resolved": "26%"}, "mean bond length": {"bar": "missed, with an error in a change of 2.7% among films, against a bar of 2% and 22% for predicting no change", "least_change_taken_as_resolved": "4%"}, "mean coordination number": {"bar": "missed, with an error in a change of 13% (15% among films), against a bar of 10% and 69% for predicting no change", "least_change_taken_as_resolved": "17%"}}}, "caution": "Some of these results are doubtful; see the notes after them.", "atoms_in_the_cell": {"Al": 14, "B": 3, "N": 21, "O": 40, "Si": 23}, "density_g_per_cm3": 2.672, "youngs_modulus_gpa": 116.335, "mean_coordination": 3.975, "mean_bond_length_angstrom": 1.715, "formation_energy_ev_per_atom": -2.255, "bulk_modulus_gpa": 80.115, "shear_modulus_gpa": 46.239, "failures": [], "structure_from_the_learned_potential": {"cubic_cell_side_angstrom": 10.747, "positions_angstrom": {"Al": [[4.097, 2.4, 0.908], [7.906, 5.631, 2.069], [2.799, 10.116, 2.078], [7.472, 7.187, 5.064], [3.579, 2.311, 5.718], [0.17, 5.745, 3.216], [7.867, 4.332, 4.351], [10.508, 3.584, 5.211], [5.471, 0.17, 7.993], [0.355, 1.028, 6.117], [1.256, 1.863, 0.749], [5.471, 6.056, 8.018], [4.465, 7.812, 6.013], [7.606, 10.719, 2.239]], "B": [[5.261, 0.722, 2.859], [9.512, 2.575, 0.173], [8.691, 9.036, 8.954]], "N": [[9.513, 0.221, 5.766], [3.646, 9.578, 6.094], [3.548, 4.095, 5.554], [7.255, 6.248, 8.588], [1.077, 5.07, 8.955], [9.253, 4.364, 8.245], [5.153, 0.02, 4.098], [7.948, 8.582, 9.958], [8.912, 8.301, 5.388], [9.293, 9.474, 7.853], [0.886, 4.923, 5.868], [2.912, 7.316, 9.759], [6.012, 8.281, 5.149], [9.633, 6.483, 10.159], [3.845, 10.082, 8.713], [6.761, 10.642, 6.607], [7.549, 3.895, 2.481], [1.221, 0.354, 2.036], [2.761, 1.22, 4.475], [10.046, 6.744, 7.389], [2.598, 9.287, 3.716]], "O": [[0.011, 2.551, 6.941], [9.206, 0.22, 1.773], [7.924, 5.737, 6.061], [4.111, 5.156, 8.719], [3.853, 3.631, 2.111], [9.88, 3.937, 0.132], [7.198, 6.371, 0.668], [4.127, 1.275, 7.06], [4.174, 0.741, 1.986], [6.263, 3.777, 5.038], [1.591, 0.385, 7.125], [5.722, 2.742, 0.441], [2.752, 1.99, 10.7], [6.46, 10.743, 9.426], [7.546, 6.119, 3.702], [1.317, 2.816, 2.273], [7.694, 10.143, 3.958], [0.803, 8.609, 5.995], [6.635, 9.748, 1.251], [4.685, 5.548, 3.704], [0.366, 1.992, 4.535], [8.781, 3.309, 5.766], [5.246, 5.985, 6.227], [5.306, 8.437, 10.231], [0.696, 7.275, 3.774], [4.718, 7.695, 7.842], [3.578, 6.262, 1.499], [8.223, 2.231, 0.459], [2.081, 5.13, 3.473], [8.5, 1.571, 7.895], [2.187, 6.521, 7.4], [9.669, 6.337, 2.022], [10.472, 8.793, 1.029], [6.492, 1.354, 2.474], [9.86, 4.543, 3.893], [2.894, 8.849, 0.986], [10.498, 1.701, 10.658], [1.173, 6.655, 0.962], [2.879, 6.956, 5.148], [10.376, 9.667, 3.565]], "Si": [[10.05, 8.259, 6.625], [2.663, 7.31, 0.678], [5.062, 4.794, 5.104], [10.389, 7.175, 0.798], [3.074, 10.594, 7.318], [6.334, 9.912, 5.074], [8.546, 5.794, 7.535], [6.515, 9.489, 10.438], [6.999, 2.786, 1.41], [1.46, 1.636, 3.349], [9.208, 2.923, 7.321], [1.706, 8.145, 4.637], [10.524, 10.115, 2.011], [7.911, 6.809, 10.065], [2.364, 5.278, 5.153], [3.512, 10.378, 4.615], [10.246, 4.903, 9.632], [4.071, 8.47, 9.171], [8.402, 0.149, 7.048], [3.584, 5.094, 2.6], [0.725, 5.753, 7.347], [9.196, 9.765, 4.64], [2.668, 5.886, 8.85]]}}, "structure_relaxed_by_dft": {"cubic_cell_side_angstrom": 10.734, "positions_angstrom": {"Al": [[4.089, 2.395, 0.904], [7.901, 5.618, 2.071], [2.799, 10.107, 2.059], [7.464, 7.181, 5.053], [3.57, 2.306, 5.719], [0.172, 5.737, 3.216], [7.86, 4.33, 4.353], [10.492, 3.574, 5.204], [5.47, 0.176, 7.982], [0.354, 1.028, 6.12], [1.25, 1.865, 0.731], [5.465, 6.047, 8.016], [4.463, 7.795, 6.003], [7.602, 10.715, 2.242]], "B": [[5.25, 0.724, 2.853], [9.491, 2.562, 0.166], [8.699, 9.031, 8.968]], "N": [[9.497, 0.227, 5.764], [3.638, 9.561, 6.086], [3.541, 4.089, 5.551], [7.243, 6.25, 8.578], [1.076, 5.061, 8.946], [9.245, 4.367, 8.233], [5.142, 0.023, 4.089], [7.96, 8.577, 9.981], [8.901, 8.297, 5.383], [9.284, 9.461, 7.853], [0.881, 4.915, 5.859], [2.913, 7.3, 9.741], [6.002, 8.273, 5.133], [9.625, 6.48, 10.141], [3.845, 10.069, 8.712], [6.747, 10.635, 6.598], [7.547, 3.885, 2.482], [1.22, 0.358, 2.023], [2.756, 1.226, 4.466], [10.036, 6.74, 7.382], [2.586, 9.283, 3.699]], "O": [[0.009, 2.558, 6.928], [9.197, 0.221, 1.765], [7.913, 5.732, 6.052], [4.111, 5.136, 8.714], [3.842, 3.617, 2.113], [9.859, 3.93, 0.134], [7.187, 6.355, 0.675], [4.137, 1.263, 7.052], [4.16, 0.739, 1.975], [6.258, 3.759, 5.04], [1.591, 0.388, 7.124], [5.709, 2.749, 0.436], [2.747, 2.004, 10.672], [6.465, 10.724, 9.411], [7.539, 6.111, 3.697], [1.297, 2.818, 2.26], [7.685, 10.134, 3.952], [0.808, 8.601, 5.994], [6.618, 9.746, 1.262], [4.682, 5.537, 3.705], [0.362, 1.984, 4.528], [8.762, 3.307, 5.762], [5.242, 5.975, 6.226], [5.316, 8.413, 10.215], [0.692, 7.263, 3.778], [4.709, 7.683, 7.83], [3.581, 6.248, 1.49], [8.2, 2.219, 0.446], [2.078, 5.13, 3.465], [8.489, 1.569, 7.896], [2.189, 6.509, 7.383], [9.657, 6.327, 2.02], [10.469, 8.78, 1.028], [6.484, 1.36, 2.472], [9.846, 4.533, 3.886], [2.891, 8.839, 0.969], [10.485, 1.696, 10.623], [1.176, 6.635, 0.96], [2.885, 6.958, 5.138], [10.37, 9.667, 3.562]], "Si": [[10.037, 8.256, 6.624], [2.665, 7.296, 0.67], [5.056, 4.78, 5.108], [10.38, 7.163, 0.795], [3.072, 10.575, 7.32], [6.321, 9.905, 5.067], [8.535, 5.798, 7.527], [6.518, 9.475, 10.434], [6.987, 2.781, 1.409], [1.457, 1.637, 3.339], [9.193, 2.922, 7.319], [1.705, 8.145, 4.628], [10.517, 10.106, 2.004], [7.897, 6.804, 10.059], [2.363, 5.28, 5.154], [3.502, 10.362, 4.61], [10.232, 4.897, 9.625], [4.071, 8.457, 9.163], [8.386, 0.146, 7.046], [3.581, 5.085, 2.6], [0.721, 5.744, 7.335], [9.185, 9.76, 4.636], [2.667, 5.869, 8.834]]}}, "notes_on_the_results": {"known_limit": "Over the 6 cells of amorphous Si₅₉Al₃₅B₆ oxynitride with 34% N, 3 of the 14 B atoms have only two neighbours. The learned potential's fast quench often leaves such atoms, so boron's coordination here, and the properties that depend on it, needn't be a real glass's."}, "run_times": ["melt and quench on the learned potential PET-MAD-S 1.6 (with VASP's single points, to correct its pressure), 6 runs (99 to 101 atoms): 7,483 to 8,206 s each on 4 vCPUs (AMD EPYC).", "r²SCAN+rVV10 relaxation in VASP, 6 runs (99 to 101 atoms): 199 to 415 s each on 16 vCPUs (AMD EPYC, Intel Xeon).", "r²SCAN response to a field in VASP, 4 runs (99 to 101 atoms): 635 to 961 s each on 16 vCPUs (AMD EPYC).", "r²SCAN+rVV10 force constants in VASP, 4 runs (99 to 101 atoms): 461 to 685 s each on 16 vCPUs (AMD EPYC, Intel Xeon).", "r²SCAN+rVV10 elastic constants in VASP, 5 runs (99 to 101 atoms): 591 to 910 s each on 16 vCPUs (AMD EPYC, Intel Xeon).", "HSE06 levels in VASP, 4 runs (99 to 101 atoms): 92 to 183 s each on 16 vCPUs (AMD EPYC, Intel Xeon).", "r²SCAN optical spectrum in VASP, 4 runs (99 to 101 atoms): 335 to 501 s each on 16 vCPUs (AMD EPYC, Intel Xeon).", "r²SCAN+rVV10 elastic constants in VASP, with no result: 584 s on 16 vCPUs (AMD EPYC)."]}